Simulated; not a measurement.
{"formula": "AgAlS2", "space_group": "I-42d", "property": "point defect", "of": {"defect": "Ag vacancy"}, "method": {"name": "r²SCAN supercell at one k-point, searched from several starting structures in PBEsol, corrected for its size, and set against HSE06's band edges", "program": "VASP 6.6.1, with our DFT code for the band edges and the permittivity, and pydefect 0.10.1 for the correction", "known_error": "This sort of defect wasn't checked systematically, but donors' levels deeper than 0.1 eV were 0.4 eV from measured ones on average, and anion vacancies' 0.6 eV, and localised holes were up to 0.8 eV too deep; formation energies were 0.5 eV off for Schottky and Frenkel pairs, nearly all in halides, and a like calculation of neutral oxygen vacancies was 0.8 eV off."}, "notes": ["Charges from +1 to −1 were calculated, in a supercell of 48 atoms whose images lie 10.4 Å apart. There, at one mean-value k-point, away from Γ, VASP relaxed eight defect structures with PBEsol, and then, with r²SCAN, the best at each charge that the defect held. A relaxation stops, often at its first step in the second functional, once it is predicted to gain under 4 meV more in the first or 8 meV in the second, and that gain is counted. One that runs out of steps may have up to 50 meV left. The size correction (after Kumagai and Oba) uses a static permittivity of 7.5 to 7.7 by axis.", "The remaining notes are on the crystal's structure and ground state.", "r²SCAN puts Cu's and Ag's filled d levels too high, so such a compound's gap is typically 0.6 to 1.1 eV too narrow, and can close."], "caution": "Some of these results are doubtful; see the notes after them.", "values": {"host_band_gap_eV": 3.15, "stable_charges": [0, -1], "further_charges_may_be_stable": true, "transition_levels": [{"charges": "0/-1", "above_valence_band_eV": 0.47, "below_conduction_band_eV": 2.69}], "formation_energy_with_fermi_level_at_valence_band_top_eV": {"+1": 1.52, "0": 1.01, "-1": 1.48}, "formation_energy_with_fermi_level_in_mid_gap_eV": -0.1, "growth_for_these_energies": {"favours_the_defect": "most", "chemical_potentials_from_elements_at_0_K_eV": {"Ag": -0.54}, "in_equilibrium_with": ["elemental S", "solid Al₂S₃ from the Materials Project"]}, "opposite_growth": {"chemical_potentials_from_elements_at_0_K_eV": {"Ag": 0.0}, "in_equilibrium_with": ["elemental Ag"], "adds_to_formation_energy_eV": 0.54}, "unpaired_electrons": {"0": 1, "-1": 0}}, "structure": {"cell": {"a": 5.732, "c": 10.34}, "sites": [["Ag", "4a", 0, 0, 0], ["Al", "4b", 0, 0, 0.5], ["S", "8d", 0.2953, 0.25, 0.125]], "relaxed_in": "r²SCAN", "starting_structure": "a measured one from the Crystallography Open Database"}, "ground_state": {"method": "r²SCAN", "program": "our DFT code", "energy_above_hull_meV_per_atom": 0, "magnetic_order": "none"}, "notes_on_the_results": {"notes": ["Aligned by the mean electrostatic potential, HSE06's valence-band top lies 0.56 eV below r²SCAN's, and its conduction-band bottom 0.11 eV above r²SCAN's, whose gap is 2.48 eV with the supercell's settings. Unless it is said below, a deep level stays put while those edges move, so its depth changes by that edge's shift.", "At the level (0/−1) the hole is localised on and around one Ag (one with 4 S neighbours), though it is at the point of spreading. Its energy is taken from the orbital that it empties, in the distorted cell with that orbital filled, since r²SCAN would spread it out, and moves with the valence-band top from r²SCAN to HSE06. In our tests holes that spread this far over their neighbours came out 0.2 to 0.3 eV too deep in a cell of the usual size. It isn't known whether the defect can turn positive, since no starting structure put a second hole into the first one's distortion.", "At a charge of −1, its 4 nearest S (at first 2.57 Å away) move about 0.1 Å inwards. At a charge of 0 the defect has the localised hole. 34% of its orbital is on one Ag, with 31% in all on three S nearby. The Ag's 4 bonds to S, of 2.54 to 2.61 Å, shorten by between 0.04 and 0.08 Å.", "At a charge of +1 it or the atoms near it can rearrange, but the best such structure that was found misses being stable by 0.51 eV where it comes nearest: one S atom nearby moves 1.2 Å, and then has 1 S at 2.12 Å, 1 Al at 2.35 Å and 1 Ag at 2.57 Å, while one other S atom moves 0.7 Å.", "The following capture's numbers are only for information, and aren't settled, since the carrier is loosely trapped, and in GaN such a one's emission came out 0.8 eV too low. At a charge of 0 the defect can capture an electron from the conduction-band bottom, which frees 2.69 eV. The atoms then move, by 2.2 amu^½ Å in mass-weighted distance, and give 0.33 eV to phonons, so the emission peaks at 2.35 eV. Of that relaxation, 0.11 eV is the correction for the cell's size, mostly for the ions' polarisation beyond it. The motion and its forces are only those within the cell. By the forces that set off that motion, the phonons' mean energy is 43 meV, and so the Huang–Rhys factor is 7.8. That makes the band 0.28 eV wide at half its height in the cold, and 0.34 eV at 300 K. The two states' parabolas cross 4.2 eV up, which is the classical barrier to capture without light. Any error in HSE06's gap passes into these energies.", "Whether the perfect crystal traps a hole as deeply isn't known.", "With the Fermi level less than 1.68 eV below the conduction-band bottom its energy is below zero, so it would form until it had pushed the Fermi level back.", "Only the nearest neighbours are listed, so longer bonds may be left out. HSE06 often makes so wide a gap too narrow, by a few tenths of an eV or, in the widest, by over 2 eV, so levels may lie further from one edge or both than is given, and one just inside the true gap may be missed. The edges' error also passes into the formation energies of charged states, and of those with a shallow or localised carrier."]}, "run_times": {"this_property": ["Our DFT code, r²SCAN single point (8 atoms, 75 k-points): 3 s on 4 vCPUs (AMD EPYC).", "Our DFT code, HSE06 single point with band energies (8 atoms, 75 k-points, bands at 2 k-points): 19 s on 16 vCPUs (AMD EPYC).", "Our DFT code, r²SCAN single point with band energies (8 atoms, 5×5×5 k-mesh, bands at 4 k-points): 4 s on 4 vCPUs (AMD EPYC).", "Our DFT code, r²SCAN DFPT Γ-point phonons, permittivity and Born charges with their ground state (8 atoms, 5×5×5 k-mesh, 5×5×5 k-mesh for the density and further k-points of its own for the field's response): 40 s on 16 vCPUs (Intel Xeon).", "pydefect, finite-size charge corrections, 10 runs: 1 to 3 s each on 4 vCPUs (AMD EPYC), summing to 20 s.", "Its runs, timed or not, include those on the perfect crystal, and any on an element, but not those behind its hull of competing phases."]}}